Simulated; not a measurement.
{"formula": "UGeI6", "space_group": "C2/m", "property": "band gap", "method": {"name": "HSE06, without phonons or spin–orbit coupling", "program": "dft", "known_error": "We have no test on such magnets, and in our tests on four magnetic dioxides of actinides HSE06 missed the measured gap by 0.3 eV on average."}, "notes": ["Whether the gap is direct is judged in the zone of the magnetic cell, which is twice as large as the crystal's primitive cell and folds its bands.", "HSE06 with spin–orbit coupling isn't set up here for magnets.", "Spin–orbit coupling, which is left out, splits a partly filled f shell, and may change this gap markedly.", "The remaining notes are on the crystal's structure and ground state.", "A partly filled 5f shell has several states in r²SCAN, and a calculation can end in one that is up to 0.1 eV per atom above the lowest, with another gap and another ranking of the magnetic orders.", "The ground state's moments on uranium are the spins alone, without the orbital moments that spin–orbit coupling brings. The real moments on uranium, and their order, may be quite different, or they may vanish.", "r²SCAN puts the filled 5f levels of uranium too high and the empty ones too low, so the real gap may be much wider than r²SCAN's, as it was by 1.5 to 2 eV in our tests of three dioxides.", "r²SCAN+rVV10 can choose the wrong magnetic order, or give one to a crystal that really has none."], "caution": "The crystal's structure or ground state is in some doubt; see the notes after the results.", "values": {"band_gap_eV": 2.02, "gap_type": "indirect", "least_direct_gap_eV": 2.17, "band_gap_with_spin_orbit_eV": null}, "structure": {"cell": {"a": 7.36, "b": 12.649, "c": 7.399, "beta": 108.21}, "sites": [["U", "2a", 0, 0, 0], ["Ge", "2d", 0, 0.5, 0.5], ["I", "4i", 0.2512, 0, 0.7517], ["I", "8j", 0.2513, 0.1641, 0.2547]], "relaxed_in": "r²SCAN+rVV10", "starting_structure": "a calculated one from the Alexandria database"}, "ground_state": {"method": "r²SCAN+rVV10", "program": "dft", "energy_above_hull_meV_per_atom": 25, "band_gap_eV": 0.87, "magnetic_order": "antiferromagnetic", "kind_of_order_is_decided_in_this_method": false}, "notes_on_the_results": {"notes": ["The remaining notes are on the crystal's structure and ground state.", "The magnetic order is undecided, since the lowest states are too close to rank with confidence."]}, "run_times": {"this_property": ["HSE06 single point with band energies, 2 runs (16 atoms, 12 k-points, bands at 9 k-points, spin-polarised): 32 to 54 min each on 32 vCPUs (Intel Xeon).", "PBEsol+U single point, 2 runs (16 atoms, 4 k-points, spin-polarised): 17 s to 4.8 min each on 4 vCPUs (Intel Xeon).", "PBEsol+U search for the lowest filling of the orbitals (16 atoms, 4 k-points, spin-polarised, light settings): 6.8 min on 4 vCPUs (Intel Xeon).", "Together these used 47 vCPU-hours."]}}